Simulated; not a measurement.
{"reaction": "Hf(OEt)4 + H2O → Hf(OH)(OEt)3 + EtOH", "what": "Exchange of OEt in tetraethoxohafnium with H2O, in the gas", "ligands": {"OEt": "ethoxo", "OH": "hydroxo"}, "about": "Each species is calculated as one uncharged molecule in vacuum, in its lowest form found, whatever its form in a real solid, liquid or vapour. Molecules are chosen to fill series, and some have never been made.", "series": ["Exchange of OEt in M(OEt)4 with H2O, in the gas", "Exchange of X in HfX4 with H2O, in the gas", "Exchange of OEt in Hf(OEt)4 with a co-reactant, in the gas"], "method": {"program": "The DFT code, in Gaussian basis sets, with all electrons and scalar relativity (X2C).", "structures": "Shapes, conformers and spins were searched with the learned potential OrbMol-v2. The lowest few of each spin were then relaxed in PBE0-D3(BJ), which also gave the harmonic vibrations. That used x2c-TZVPPall on C and H, and the energies' basis on other atoms.", "energies": "Single points on those structures, each with a search for lower electronic states, in x2c-TZVPPall (quadruple zeta from K on) with added diffuse functions, and with no counterpoise correction. Open shells are unrestricted, and so is a singlet where that lowers it. Each species has the spin that is lowest in ωB97M-V, which is the main method. ωB97M(2) is a double hybrid.", "CCSD(T)": "On restricted Hartree–Fock orbitals, in x2c-TZVPPall, plus MP2's change on going to x2c-QZVPPall with added diffuse functions. Hf to Hg instead have cc-pwCVTZ-PP and cc-pwCVQZ-PP, with core potentials. The valence is correlated, with any shells just under it, and the rest is frozen. It isn't extrapolated to a complete basis.", "thermal_terms": "An ideal gas at 1 bar, of rigid rotors with PBE0-D3(BJ)'s unscaled harmonic vibrations. The entropy of modes under about 100 cm⁻¹ is damped by Grimme's formula. Only one conformer counts, so entropies and free energies of floppy molecules are rough. All the methods share these terms, and the spin–orbit shift.", "charges_and_bond_orders": "Intrinsic charges and spin populations come from the DFT code's own form of intrinsic atomic orbitals, and bond orders are Wiberg–Mayer indices in similar orbitals.", "spin_orbit_coupling": "Its shift is that of self-consistent two-component PBE0, in a triple-zeta basis with spin–orbit core potentials on heavy atoms. A light degenerate radical has its first-order lowering instead, and a free F, Cl or Br atom has its hydride's shift plus that lowering (an atom's from the DFT code's built-in PBE atom)."}, "check_against_measurements": "This reaction counts as unchecked, as the check had too few cases like it. On 30 measured exchange enthalpies (nearly all the mean, per ligand, of replacing all of a centre's halides, methyls or hydrides with HF or water), ωB97M-V is off by a mean of 5 kJ/mol (11%), and passes the marks that were set beforehand.", "check_of_the_search": "Of 139 random reactions that were searched again, with 2.5 times the effort and other random starts, 0 of 263 species and 2 of 32 saddles came out over 4 kJ/mol lower. The largest fall in a barrier was 41 kJ/mol (13%). The reaction enthalpies moved by a mean of 0.1 kJ/mol (0.04%). That leaves out 1 whose repeat hadn't ended.", "products_less_reactants": {"enthalpy_at_298_K_kJ_per_mol": {"ωB97M-V": 8.6, "PBE0-D3(BJ)": 10.1, "r²SCAN-D4": 9.4, "ωB97M(2)": 11.8, "CCSD(T)": 13.5}, "agreement": "The 5 values agree on its sign. They span 5 kJ/mol, or 57% of ωB97M-V's.", "its_parts_kJ_per_mol": {"ωB97M-V electronic energy": 9.2, "spin–orbit shift": 0.0, "PBE0-D3(BJ) zero-point energy": 2.5, "heating to 298 K": -3.0}, "PBE0-D3(BJ)_entropy_at_298_K_J_per_mol_K": 13, "ωB97M-V_Gibbs_energy_at_1_bar_kJ_per_mol": {"298 K": 5, "500 K": -1, "700 K": -7}, "D3(BJ)_dispersion's_part_of_PBE0's_value_kJ_per_mol": 2.8}, "barrier": {"path": "One step, in the reactant's spin, in which one molecule of the co-reactant binds to the centre, and passes a hydrogen to the leaving ligand's donor atom. No other mechanism was searched, and one may be faster. Any complex of the two reactants isn't calculated here. Where a Lewis acid meets a base such as NH3 or H2O, the barrier from their complex can be higher by 100 kJ/mol or more.", "search": "It's the lowest found in 48 tries with the learned potential OrbMol-v2, refined in PBE0-D3(BJ). Only the potential's own saddle, which lies close by, was followed downhill to both sides.", "check_against_measurements": "This kind of step is unchecked, as the check had no such case. A check on 9 measured activation energies (of β-hydride elimination from alkyls of B, Al and Ga, and of the decay of SiH4, Si2H6 and GeH4) missed its marks, as only 5 gave a saddle in PBE0. With ωB97M-V added for such saddles, 9 of the same cases give one, and ωB97M-V is off by a mean of 10 kJ/mol (6.3%), and most on Si2H6, whose saddle lies under its products. Its changes between like molecules are 83% off, and too few are clear for a verdict.", "notes": ["The saddle lies below the separate reactants, which first bind to each other.", "In enthalpy the saddle lies below the separate products, so parting those takes more than this barrier."], "from_the_separate_reactants_to_the_saddle_without_tunnelling": {"enthalpy_at_298_K_kJ_per_mol": {"ωB97M-V": -14.1, "PBE0-D3(BJ)": -14.8, "r²SCAN-D4": -21.6, "ωB97M(2)": -11.6, "CCSD(T)": -9.9}, "agreement": "The 5 values agree on its sign. They span 12 kJ/mol, or 83% of ωB97M-V's.", "its_parts_kJ_per_mol": {"ωB97M-V electronic energy": -7.7, "spin–orbit shift": 0.2, "PBE0-D3(BJ) zero-point energy": -0.1, "heating to 298 K": -6.5}, "PBE0-D3(BJ)_entropy_at_298_K_J_per_mol_K": -176, "ωB97M-V_Gibbs_energy_at_1_bar_kJ_per_mol": {"298 K": 38, "500 K": 74, "700 K": 109}, "D3(BJ)_dispersion's_part_of_PBE0's_value_kJ_per_mol": -16.5}, "saddle_in_PBE0-D3(BJ)": {"imaginary_wavenumber_cm⁻¹": 789, "breaking": [{"bond": "O–H", "length_Å": 1.24, "order": 0.38}, {"bond": "Hf–O", "length_Å": 2.166, "order": 0.46}], "forming": [{"bond": "O–H", "length_Å": 1.165, "order": 0.44}, {"bond": "Hf–O", "length_Å": 2.204, "order": 0.44}], "moving_hydrogen's_intrinsic_charge_e": 0.38, "centre's_intrinsic_charge_e": 1.58, "atoms_Å": "Hf 0.000 0.000 0.000; C -1.414 0.676 -3.523; C -2.006 1.254 -2.254; O -1.245 0.939 -1.139; H -2.019 0.948 -4.391; H -0.400 1.048 -3.675; H -1.367 -0.414 -3.465; H -2.079 2.345 -2.344; H -3.031 0.882 -2.120; C 1.104 -2.961 -2.301; C 1.740 -1.588 -2.273; O 1.130 -0.761 -1.342; H 0.052 -2.889 -2.586; H 1.160 -3.425 -1.314; H 1.609 -3.609 -3.020; H 1.674 -1.125 -3.266; H 2.807 -1.677 -2.033; C 1.636 3.340 -0.212; C 1.522 2.619 1.114; O 0.930 1.365 0.976; H 2.250 2.764 -0.908; H 0.649 3.475 -0.658; H 2.094 4.322 -0.080; H 0.928 3.219 1.815; H 2.516 2.496 1.561; C -2.947 -2.222 -0.470; C -2.999 -1.197 0.642; O -1.715 -0.794 1.060; H -2.455 -1.806 -1.353; H -2.398 -3.112 -0.156; H -3.955 -2.527 -0.760; H -3.534 -0.303 0.309; H -3.536 -1.599 1.507; O 0.337 -1.690 1.374; H -0.884 -1.496 1.476; H 0.875 -1.633 2.163"}}, "rates": {"method": "Transition-state theory for this one path, with no tunnelling or recrossing, for a free precursor molecule in 100 Pa of the co-reactant. It's capped where the step or its reverse would outrun the collisions of hard spheres 5 Å across. Where the two bind by over about 90 kJ/mol, most of the precursor can be held as their complex, and reacts more slowly than this. It's the forward rate alone, in the high-pressure limit, so a small molecule at a reactor's pressure can be far slower, and a surface far faster. The rates aren't checked against measurements, and an error of 10 kJ/mol changes one 8-fold at 300 °C. The methods share their entropies, whose error can be tenfold too, and isn't in the spread.", "200 °C": {"log10_of_the_rate_per_s": {"ωB97M-V": 2.4, "PBE0-D3(BJ)": 2.4, "r²SCAN-D4": 3.2, "ωB97M(2)": 2.1, "CCSD(T)": 1.9}, "spread_across_methods_in_powers_of_ten": 1.3, "in_ωB97M-V": {"set_by": "the saddle", "ΔH_kJ_per_mol": -14, "log10_of_the_prefactor_of_exp(−ΔH/RT)_per_s": 0.8}}, "300 °C": {"log10_of_the_rate_per_s": {"ωB97M-V": 2.2, "PBE0-D3(BJ)": 2.2, "r²SCAN-D4": 2.9, "ωB97M(2)": 1.9, "CCSD(T)": 1.8}, "spread_across_methods_in_powers_of_ten": 1.1, "in_ωB97M-V": {"set_by": "the saddle", "ΔH_kJ_per_mol": -14, "log10_of_the_prefactor_of_exp(−ΔH/RT)_per_s": 0.9}}, "400 °C": {"log10_of_the_rate_per_s": {"ωB97M-V": 2.1, "PBE0-D3(BJ)": 2.1, "r²SCAN-D4": 2.6, "ωB97M(2)": 1.9, "CCSD(T)": 1.7}, "spread_across_methods_in_powers_of_ten": 0.9, "in_ωB97M-V": {"set_by": "the saddle", "ΔH_kJ_per_mol": -13, "log10_of_the_prefactor_of_exp(−ΔH/RT)_per_s": 1.1}}}, "species": [{"species": "Hf(OEt)4", "name": "tetraethoxohafnium", "formula": "C8H20HfO4", "spin": "singlet", "starts_relaxed": {"by the learned potential": 48, "by DFT, until clearly higher": 2}, "in_PBE0-D3(BJ)": {"bonds_to_the_centre": [{"ligand": "OEt", "count": 4, "distances_Å": {"Hf–O": 1.918}, "bond_order": 0.96, "relaxed_force_constant_N_per_m": 390, "ligand's_intrinsic_charge_e": -0.39}], "angles_degrees": {"O–Hf–O": [109, 110]}, "centre's_charge_e": {"intrinsic": 1.56, "Bader": 2.69}, "dipole_moment_D": 0.65, "highest_filled_level_eV": -7.37, "orbital_gap_eV": 7.11, "zero_point_energy_kJ_per_mol": 733.5, "entropy_at_298_K_J_per_mol_K": 653, "strongest_harmonic_infrared_bands_[cm⁻¹,km/mol]": [[521, 207], [1215, 2124], [3004, 382], [3033, 121], [3126, 269]], "atoms_Å": "Hf 0.000 0.000 0.000; C -1.592 0.809 -3.578; C -1.672 1.643 -2.317; O -0.998 1.045 -1.262; H -2.123 1.297 -4.398; H -0.552 0.665 -3.876; H -2.039 -0.174 -3.415; H -1.247 2.638 -2.501; H -2.722 1.793 -2.036; C 1.646 -3.478 -1.186; C 2.029 -2.066 -1.576; O 1.221 -1.126 -0.950; H 0.610 -3.685 -1.463; H 1.745 -3.617 -0.108; H 2.289 -4.204 -1.688; H 1.947 -1.945 -2.663; H 3.076 -1.877 -1.311; C 3.226 1.381 1.994; C 1.811 1.920 1.984; O 0.979 1.159 1.174; H 3.242 0.357 2.372; H 3.642 1.380 0.985; H 3.867 1.994 2.631; H 1.811 2.958 1.629; H 1.410 1.932 3.005; C -2.033 -3.347 0.915; C -2.047 -2.011 1.628; O -1.197 -1.097 1.020; H -2.358 -3.231 -0.121; H -1.026 -3.769 0.912; H -2.702 -4.054 1.409; H -3.066 -1.606 1.639; H -1.745 -2.145 2.674"}}, {"species": "H2O", "name": "water", "formula": "H2O", "smiles": "O", "spin": "singlet"}, {"species": "Hf(OH)(OEt)3", "name": "triethoxo(hydroxo)hafnium", "formula": "C6H16HfO4", "spin": "singlet", "starts_relaxed": {"by the learned potential": 48, "by DFT, until clearly higher": 3}, "in_PBE0-D3(BJ)": {"bonds_to_the_centre": [{"ligand": "OH", "count": 1, "distances_Å": {"Hf–O": 1.94}, "bond_order": 0.95, "relaxed_force_constant_N_per_m": 275, "ligand's_intrinsic_charge_e": -0.43}, {"ligand": "OEt", "count": 3, "distances_Å": {"Hf–O": 1.913}, "bond_order": 0.98, "relaxed_force_constant_N_per_m": 378, "ligand's_intrinsic_charge_e": -0.38}], "angles_degrees": {"O–Hf–O": [108, 110, 111]}, "centre's_charge_e": {"intrinsic": 1.58, "Bader": 2.69}, "dipole_moment_D": 1.28, "highest_filled_level_eV": -7.48, "orbital_gap_eV": 7.19, "zero_point_energy_kJ_per_mol": 582.2, "entropy_at_298_K_J_per_mol_K": 584, "strongest_harmonic_infrared_bands_[cm⁻¹,km/mol]": [[1211, 1166], [1263, 240], [3008, 280], [3125, 202], [4025, 179]], "atoms_Å": "Hf 0.000 0.000 0.000; O -0.586 -0.113 1.846; H -1.156 0.210 2.535; C 2.738 -1.838 -2.173; C 2.522 -1.991 -0.683; O 1.465 -1.208 -0.234; H 3.573 -2.457 -2.508; H 1.844 -2.140 -2.722; H 2.959 -0.798 -2.423; H 3.433 -1.709 -0.142; H 2.319 -3.041 -0.440; C -1.524 -1.830 -3.175; C -2.262 -0.948 -2.191; O -1.420 -0.479 -1.190; H -0.719 -1.273 -3.659; H -2.202 -2.195 -3.949; H -1.088 -2.691 -2.665; H -3.087 -1.508 -1.733; H -2.708 -0.094 -2.716; C 2.282 2.586 -1.895; C 1.138 2.925 -0.964; O 0.559 1.781 -0.427; H 3.054 2.023 -1.366; H 1.929 1.979 -2.732; H 2.734 3.495 -2.298; H 1.497 3.562 -0.147; H 0.373 3.497 -1.504"}}, {"species": "EtOH", "name": "ethanol", "formula": "C2H6O", "smiles": "CCO", "spin": "singlet"}], "run_times": ["search over shapes, conformers and spins, with the learned potential OrbMol-v2, 4 runs (3 to 33 atoms): 13 to 342 s each on 4 vCPUs (AMD EPYC).", "PBE0-D3(BJ) relaxations and vibrations, in the DFT code, 2 runs (27 to 33 atoms): 409 to 479 s each on 16 vCPUs (AMD EPYC).", "single points in four functionals, with PBE0's charges and bond orders, in the DFT code, 3 runs (27 to 36 atoms): 103 to 169 s each on 16 vCPUs (AMD EPYC).", "PBE0-D3(BJ) relaxations and vibrations, in the DFT code, 2 runs (3 to 9 atoms): 7 to 13 s each on 4 vCPUs (AMD EPYC).", "single points in four functionals, with PBE0's charges and bond orders, in the DFT code, 2 runs (3 to 9 atoms): 13 to 28 s each on 4 vCPUs (AMD EPYC).", "PBE0 single points without and with spin–orbit coupling, in the DFT code, 2 runs (33 to 36 atoms): 14 to 17 s each on 16 vCPUs (AMD EPYC).", "CCSD(T) in a triple-zeta basis, and MP2 in a quadruple-zeta one, in the DFT code, 3 runs (27 to 36 atoms): 56 to 84 s each on one H200.", "PBE0 single points without and with spin–orbit coupling, in the DFT code, 2 runs (3 to 9 atoms): 3 to 4 s each on 4 vCPUs (AMD EPYC).", "CCSD(T) in a triple-zeta basis, and MP2 in a quadruple-zeta one, in the DFT code (3 atoms): 3 s on 4 vCPUs (AMD EPYC).", "PBE0 single points without and with spin–orbit coupling, in the DFT code (27 atoms): 15 s on 8 vCPUs (AMD EPYC).", "CCSD(T) in a triple-zeta basis, and MP2 in a quadruple-zeta one, in the DFT code (9 atoms): 7 s on 8 vCPUs (AMD EPYC).", "search for the saddle point, with the learned potential OrbMol-v2 (36 atoms): 1,177 s on 4 vCPUs (AMD EPYC).", "PBE0-D3(BJ) saddle search and vibrations, in the DFT code (36 atoms): 263 s on 16 vCPUs (AMD EPYC)."]}